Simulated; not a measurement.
{"series": "Permittivity and gap: rock-salt MO with 2 Zn for M in 16 formula units, with its cations in a quasi-random order, stress-free", "what_changes": "M", "about": "These values are gathered from the members' own records, and the series may have further members that aren't given here. A pair of members is compared in the methods that have both. The methods disagree on it if two put it in opposite orders, each by more than any stated margin, and it's otherwise too close to tell if one is within that margin. Signs are counted likewise. A percentage is null where the mean size is within the margin. Agreement between methods doesn't show that they're right.", "quantities": [{"quantity": "1000 over the mean static permittivity", "methods_and_checks": [{"for": ["Ca"], "about": "DFT in VASP at 0 K, in small ordered cells, from structures that the learned potential PET-MAD proposed. Each functional has its own relaxations. Of the checks against measurements that bear on such cells, r²SCAN+rVV10 passed 2 and missed 1, as the members' records say. It missed the check of changes with doping and alloying. A doped cell is one arrangement in one shape of cell, either of which can decide the sign of a change."}, {"for": ["Mg"], "about": "DFT in VASP at 0 K, in small ordered cells, from structures that the learned potential PET-MAD proposed. Each functional has its own relaxations. Of the checks against measurements that bear on such cells, r²SCAN+rVV10 passed 2 and missed 1, as the members' records say. It missed the check of changes with doping and alloying. A doped cell is one arrangement in one shape of cell, either of which can decide the sign of a change. Measured films of about Mg₁₃Be₃O₁₆ have a permittivity of 18 (Lee and others), nearly twice MgO's, which this method misses: r²SCAN+rVV10 gives about 9.6, against MgO's 9.5."}], "members": [{"member": "Ca", "note": "By formal charges, its ions' shifts give a polarisation in µC/cm² of 0.3 in r²SCAN+rVV10, 3.3 in PBEsol and 0 in the LDA. Its own record lists a doubt.", "r²SCAN+rVV10": 23.2, "PBEsol": 24.7, "LDA": 20.8}, {"member": "Mg", "r²SCAN+rVV10": 95.1, "PBEsol": 88.0, "LDA": 94.6}], "agreement": {"margin": 0.7, "all methods": {"on_each_member's_sign": {"agree": 2, "disagree": 0}, "on_each_pair's_order": {"agree": 1, "disagree": 0}}, "PBEsol against r²SCAN+rVV10": {"on_each_member's_sign": {"agree": 2, "disagree": 0}, "on_each_pair's_order": {"agree": 1, "disagree": 0}, "mean_difference": -2.8, "mean_absolute_difference_as_percent_of_the_mean_size": 7.3, "mean_absolute_difference_in_changes_between_members_as_percent_of_their_mean_size": 12.0}, "LDA against r²SCAN+rVV10": {"on_each_member's_sign": {"agree": 2, "disagree": 0}, "on_each_pair's_order": {"agree": 1, "disagree": 0}, "mean_difference": -1.45, "mean_absolute_difference_as_percent_of_the_mean_size": 2.5, "mean_absolute_difference_in_changes_between_members_as_percent_of_their_mean_size": 2.6}}}, {"quantity": "the permittivity between fields of ±1 MV/cm along the most polarisable axis", "methods_and_checks": ["DFT in VASP at 0 K, in small ordered cells, from structures that the learned potential PET-MAD proposed. Each functional has its own relaxations. For such cells it has no check against measurements. A doped cell is one arrangement in one shape of cell, either of which can decide the sign of a change."], "members": [{"member": "Ca", "note": "Its own record lists a doubt.", "PBEsol": 40.2, "LDA": 33.5}, {"member": "Mg", "r²SCAN+rVV10": 10.5, "PBEsol": 11.4, "LDA": 10.6}]}, {"quantity": "the gap, in eV", "methods_and_checks": ["DFT in VASP at 0 K, in small ordered cells, from structures that the learned potential PET-MAD proposed. Each functional has its own relaxations, but for the hybrids and any G₀W₀, which are on the r²SCAN+rVV10 structures. Of the checks against measurements that bear on such cells, HSE06 passed 1 and missed none, as the members' records say. A doped cell is one arrangement in one shape of cell, either of which can decide the sign of a change."], "members": [{"member": "Ca", "note": "Its own record lists a doubt.", "r²SCAN+rVV10": 4.23, "PBEsol": 3.51, "LDA": 3.74, "HSE06": 5.27, "dielectric-dependent hybrid": 5.97}, {"member": "Mg", "r²SCAN+rVV10": 4.82, "PBEsol": 3.85, "LDA": 4.2, "HSE06": 5.89, "dielectric-dependent hybrid": 7.14}], "agreement": {"margin": 0.02, "all methods": {"on_each_member's_sign": {"agree": 2, "disagree": 0}, "on_each_pair's_order": {"agree": 1, "disagree": 0}}, "PBEsol against r²SCAN+rVV10": {"on_each_member's_sign": {"agree": 2, "disagree": 0}, "on_each_pair's_order": {"agree": 1, "disagree": 0}, "mean_difference": -0.845, "mean_absolute_difference_as_percent_of_the_mean_size": 18.7, "mean_absolute_difference_in_changes_between_members_as_percent_of_their_mean_size": 42.4}, "LDA against r²SCAN+rVV10": {"on_each_member's_sign": {"agree": 2, "disagree": 0}, "on_each_pair's_order": {"agree": 1, "disagree": 0}, "mean_difference": -0.555, "mean_absolute_difference_as_percent_of_the_mean_size": 12.3, "mean_absolute_difference_in_changes_between_members_as_percent_of_their_mean_size": 22.0}, "HSE06 against r²SCAN+rVV10": {"on_each_member's_sign": {"agree": 2, "disagree": 0}, "on_each_pair's_order": {"agree": 1, "disagree": 0}, "mean_difference": 1.05, "mean_absolute_difference_as_percent_of_the_mean_size": 23.3, "mean_absolute_difference_in_changes_between_members_as_percent_of_their_mean_size": 5.1}, "dielectric-dependent hybrid against r²SCAN+rVV10": {"on_each_member's_sign": {"agree": 2, "disagree": 0}, "on_each_pair's_order": {"agree": 1, "disagree": 0}, "mean_difference": 2.03, "mean_absolute_difference_as_percent_of_the_mean_size": 44.9, "mean_absolute_difference_in_changes_between_members_as_percent_of_their_mean_size": 98.3}}}]}